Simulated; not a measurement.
{"formula": "AgZnGaSe3", "space_group": "Cm", "property": "effective masses", "method": {"name": "r²SCAN+rVV10 without spin–orbit coupling or phonons, as the bare bands' conductivity masses, averaged over each edge's carriers at 300 K", "program": "The DFT code and BoltzTraP2 26.3.1"}, "notes": ["A carrier's mass is the harmonic mean over directions.", "The distance to the next band is the least at one k-point, among the states within 0.1 eV of the edge.", "Coordinates of k are in the reciprocal axes of the conventional cell.", "The remaining notes are on the crystal's structure and ground state.", "r²SCAN+rVV10 puts Cu's and Ag's filled d levels too high, so such a compound's gap is typically 0.6 to 1.1 eV too narrow, and can close."], "caution": "Some of these results are doubtful; see the notes after them.", "values": {"electron_mass_mₑ": 0.11, "electron_masses_by_direction_mₑ": {"along b": 0.094, "at 21° from the normal to the ab plane": 0.12, "at 21° from a": 0.13}, "electron_density_of_states_mass_mₑ": 0.11, "effective_density_of_conduction_states_at_300_K_per_cm3": 8.8e+17, "conduction_bottom_at": "Γ", "distance_to_the_next_conduction_band_eV": 1.85, "hole_mass_mₑ": 0.75, "hole_masses_by_direction_mₑ": {"along b": 0.29, "along c": 2.0, "normal to the bc plane": 10}, "hole_density_of_states_mass_mₑ": 1.9, "effective_density_of_valence_states_at_300_K_per_cm3": 6.4e+19, "valence_top_at": "zone-boundary point k = (1, 0, 0)", "distance_to_the_next_valence_band_eV": 0.48}, "structure": {"cell": {"a": 13.525, "b": 3.983, "c": 5.901, "beta": 116.05}, "sites": [["Ag", "2a", 0, 0, 0], ["Zn", "2a", 0.3319, 0, 0.346], ["Ga", "2a", 0.6632, 0, 0.6591], ["Se", "2a", 0.1751, 0, 0.9172], ["Se", "2a", 0.497, 0, 0.2872], ["Se", "2a", 0.8209, 0, 0.5714]], "relaxed_in": "r²SCAN+rVV10", "starting_structure": "a calculated one, made by putting other elements into a structure from the Materials Project or the Crystallography Open Database and relaxing it with the learned potential PET-OMat"}, "ground_state": {"method": "r²SCAN+rVV10", "program": "dft", "energy_above_hull_meV_per_atom": 20, "magnetic_order": "none"}, "notes_on_the_results": {"notes": ["The gap of these bands, 0.55 eV, is well under HSE06's with spin–orbit coupling, 1.14, so a light band's mass is probably too light."], "on_the_method": {"known_error": "These bands' gap is far from HSE06's, which our tests don't cover, and a light band's mass can then be off by a factor of two or more."}}, "run_times": {"this_property": ["r²SCAN+rVV10 single point with band energies (6 atoms, 160 k-points, bands at 112 k-points): 27 s on 4 vCPUs (AMD EPYC).", "r²SCAN+rVV10 single point with band energies, 4 runs (6 atoms, 160 k-points): from 14 s (bands at 240 k-points) to 19 s (bands at 320 k-points) on 16 vCPUs (AMD EPYC), summing to 63 s.", "BoltzTraP2, band interpolation and Boltzmann transport (6 atoms, 2 bands, 572 irreducible k-points): 5 s on 4 vCPUs (Intel Xeon).", "Together these used 19 vCPU-minutes."]}}